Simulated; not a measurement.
{"formula": "La2RuIr3Si4", "space_group": "P-4m2", "property": "orbital make-up of the electronic states", "method": {"name": "r²SCAN, with Löwdin's projections of the states", "program": "our DFT code", "known_error": "In our tests on 61 crystals, our DFT code and VASP agreed within 0.05 eV on a centre and 1 point on a share nine times in ten, but another choice of orbitals often changes a share by 10 to 60% of itself, and typically moves a centre by 0.1 eV, or by 0.3 for an early metal's d and 0.7 for a metal's p."}, "notes": ["Our DFT code projects the states on free atoms' orbitals, made orthogonal by Löwdin's method, and our own script averages over energy, so counts and shares are approximate.", "A shell's centre is the mean energy of the middle 80% of its filled states, over all its element's atoms, and its marks are the means around their 10% and 90% points. Its count includes its share of the bonds, so a formally empty shell has one too.", "Energies are from the Fermi level, and states are counted down to −12 eV, or −17 for La 5d and Si 3p. A shell may have gaps between its marks, so its centre is a mean and needn't be a level. Weight in a distant band can pull a mark far out, and the centre too.", "Densities of states are of both spins, and are converged to about 5%, except beside narrow peaks and in dips. Those at the Fermi level are averaged over about 0.1 eV, so beside a steep edge they take in its tail.", "The rest of the states lies in shells that aren't named, such as most elements' outer s, or in no orbital, as between the atoms. Most metals' empty p shells aren't projected on, so their neighbours' counts and shares take in part of that weight.", "The d shell of La is wide enough to take in part of the neighbours' states, so its weight in the filled states and at the Fermi level can be too high.", "The f shell of La is empty in the free atom, so its count is mixed in from other states, and its weight in the filled states and at the Fermi level depends much on the projection.", "These states are calculated without spin–orbit coupling, which would split Ir 5d."], "structure": {"cell": {"a": 4.241, "c": 9.792}, "sites": [["La", "2g", 0, 0.5, 0.2523], ["Ru", "1a", 0, 0, 0], ["Ir", "1b", 0.5, 0.5, 0], ["Ir", "2g", 0, 0.5, 0.6256], ["Si", "1c", 0.5, 0.5, 0.5], ["Si", "1d", 0, 0, 0.5], ["Si", "2g", 0, 0.5, 0.8789]], "relaxed_in": "r²SCAN", "starting_structure": "a calculated one from the Alexandria database"}, "values": {"filled_shells": {"La 5d": {"electrons_per_atom": 2.2, "centre_eV": -3.05, "lower_mark_eV": -8.2, "upper_mark_eV": -0.3}, "La 4f": {"electrons_per_atom": 0.2, "centre_eV": -2.09, "lower_mark_eV": -5.4, "upper_mark_eV": -0.3}, "Ru 4d": {"electrons_per_atom": 7.5, "centre_eV": -2.44, "lower_mark_eV": -5.1, "upper_mark_eV": -1.0}, "Ir 5d": {"electrons_per_atom": 8.1, "centre_eV": -3.2, "lower_mark_eV": -5.5, "upper_mark_eV": -1.3}, "Si 3p": {"electrons_per_atom": 2.7, "centre_eV": -3.89, "lower_mark_eV": -7.3, "upper_mark_eV": -0.7}}, "states_at_the_fermi_level_per_eV_per_atom": 0.49, "mean_states_per_eV_per_atom_in_ranges_from_the_fermi_level": {"−1.5 to 0 eV": 0.58, "−0.3 to 0 eV": 0.54, "0 to 0.3 eV": 0.51, "0 to 1.5 eV": 0.43}, "shares_at_the_fermi_level_percent": {"Si 3p": 29, "La 5d": 26, "Ir 5d": 23, "Ru 4d": 8, "La 4f": 3, "the rest": 10}, "states_at_the_fermi_level_per_eV_per_atom_of_its_element": {"La 5d": 0.64, "La 4f": 0.08, "Ru 4d": 0.41, "Ir 5d": 0.38, "Si 3p": 0.35}}, "ground_state": {"method": "r²SCAN", "program": "our DFT code", "energy_above_hull_meV_per_atom": 37, "magnetic_order": "none"}, "notes_on_the_results": {"notes": ["Within 1.5 eV of the Fermi level the density of states, per eV and atom and averaged over about 0.1 eV, is highest (0.75) at the lower end of that range. Within 1.5 eV of the Fermi level it is lowest (0.35) at +0.55 eV.", "The remaining notes are on the crystal's structure and ground state.", "Another structure of this formula, one built by analogy with a form of Nd₂RuRh₃Si₄, in space group P-4m2 too but with its atoms arranged differently, lies 37 meV per atom below the crystal."]}, "run_times": {"this_property": ["Our DFT code, r²SCAN single point with density of states (10 atoms, 324 k-points, 1,792-point k-mesh for the density of states): 26 s on 16 vCPUs (AMD EPYC)."]}}